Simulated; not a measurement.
{"formula": "RbLaO2", "space_group": "R-3m", "property": "dielectric response", "method": {"name": "r²SCAN perturbation theory, at 0 K", "program": "dft", "known_error": "In our tests against measurements, in r²SCAN, electronic permittivities of main-group and closed-shell compounds were typically 4% too high (65 crystals), and static ones under 20 were 4% off (85, mostly measured at room temperature)."}, "notes": ["The indices and the reflectance, at normal incidence, hold well below the gap and above the vibrations, and the polarisability is by Clausius and Mossotti's relation. A single permittivity is a mean over directions, and the single index and the reflectance follow from the mean electronic permittivity. The principal indices are listed lowest first, and the birefringence is their spread.", "Tensors have x along a and y in the plane of a and b, and a Born tensor is that of the atom at its site's listed position, with a row for each direction of the field.", "The listed frequencies are harmonic, at Γ and transverse, with each degenerate set given once. Stability away from Γ wasn't calculated.", "The remaining notes are on the crystal's structure and ground state.", "The gap in r²SCAN is typically 20 to 30% too narrow, by our tests."], "values": {"static_permittivity": 18.7, "electronic_permittivity": 3.53, "ionic_permittivity": 15.2, "refractive_index": 1.88, "principal_refractive_indices": [1.777, 1.929, 1.929], "birefringence": 0.152, "reflectance_below_the_gap": 0.093, "electronic_polarisability_Å3_per_formula_unit": 8.64, "static_permittivity_tensor": [[22.7, 0, 0], [0, 22.7, 0], [0, 0, 10.8]], "electronic_permittivity_tensor": [[3.72, 0, 0], [0, 3.72, 0], [0, 0, 3.16]], "born_charges_e": [{"site": "Rb", "mean": 1.23, "tensor": [[1.07, 0, 0], [0, 1.07, 0], [0, 0, 1.56]]}, {"site": "La", "mean": 3.84, "tensor": [[4.48, 0, 0], [0, 4.48, 0], [0, 0, 2.55]]}, {"site": "O", "mean": -2.53, "tensor": [[-2.77, 0, 0], [0, -2.77, 0], [0, 0, -2.05]]}], "infrared_active_frequencies_cm-1": [63, 130, 193, 285], "permittivity_that_each_adds": [0.25, 1.27, 12.4, 1.28], "other_optical_frequencies_cm-1": [277, 418], "highest_polar_longitudinal_frequency_cm-1": 474}, "structure": {"cell": {"a": 3.738, "c": 19.607}, "sites": [["Rb", "3a", 0, 0, 0], ["La", "3b", 0, 0, 0.5], ["O", "6c", 0, 0, 0.2275]], "relaxed_in": "r²SCAN", "starting_structure": "a measured one from the Crystallography Open Database"}, "ground_state": {"method": "r²SCAN", "program": "dft", "energy_above_hull_meV_per_atom": 0, "magnetic_order": "none"}, "notes_on_the_results": {"notes": ["Of the 15.2 that the ions add to the mean permittivity, 12.4 comes from the vibration at 193 cm⁻¹ (kinetic energy 85% O and 15% La), 1.28 from that at 285 cm⁻¹ (72% O and 26% La) and 1.27 from that at 130 cm⁻¹ (65% Rb, 20% La and 15% O). The lowest vibration that adds 0.1 or more is at 63 cm⁻¹ (66% Rb and 31% La), and adds 0.25. The polar vibrations' mean frequency, weighted by what each adds and taken over inverse squares, is 177 cm⁻¹.", "The lowest optical vibration's kinetic energy is 66% Rb and 31% La, and the highest one's 100% O.", "The structure's symmetry forbids piezoelectricity."]}, "run_times": {"this_property": ["r²SCAN DFPT Γ-point phonons, permittivity and Born charges with their ground state (4 atoms, 108 k-points, further k-points of its own for the field's response): 24 s on 4 vCPUs (Intel Xeon)."]}}